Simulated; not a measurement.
{"formula": "Ba8BiP4", "space_group": "C2/m", "property": "orbital make-up of the electronic states", "method": {"name": "r²SCAN+rVV10, with Löwdin's projections of the states", "program": "our DFT code", "known_error": "In our tests on 61 crystals, our DFT code and VASP agreed within 0.05 eV on a centre and 1 point on a share nine times in ten, but another choice of orbitals often changes a share by 10 to 60% of itself, and typically moves a centre by 0.1 eV, or by 0.3 for an early metal's d and 0.7 for a metal's p."}, "notes": ["Our DFT code projects the states on free atoms' orbitals, made orthogonal by Löwdin's method, and our own script averages over energy, so counts and shares are approximate.", "A shell's centre is the mean energy of the middle 80% of its filled states, over all its element's atoms, and its marks are the means around their 10% and 90% points. Its count includes its share of the bonds, so a formally empty shell has one too.", "Energies are from the Fermi level, and states are counted down to −17 eV. A shell may have gaps between its marks, so its centre is a mean and needn't be a level. Weight in a distant band can pull a mark far out, and the centre too.", "Densities of states are of both spins, and are converged to about 5%, except beside narrow peaks and in dips. Those at the Fermi level are averaged over about 0.1 eV, so beside a steep edge they take in its tail.", "The rest of the states lies in shells that aren't named, such as most elements' outer s, or in no orbital, as between the atoms. Most metals' empty p shells aren't projected on, so their neighbours' counts and shares take in part of that weight.", "The empty d shell of Ba is projected on for the shares, and not for the counts.", "The d shell of Ba is wide enough to take in part of the neighbours' states, so its weight at the Fermi level can be too high.", "These states are calculated without spin–orbit coupling, which would split Ba 5p and Bi 6p."], "caution": "The crystal's structure or ground state is in some doubt; see the notes after the results.", "values": {"filled_shells": {"Ba 5p": {"electrons_per_atom": 6.0, "centre_eV": -13.86, "lower_mark_eV": -14.2, "upper_mark_eV": -13.6}, "Bi 6s": {"electrons_per_atom": 1.9, "centre_eV": -9.79, "lower_mark_eV": -10.2, "upper_mark_eV": -9.7}, "Bi 6p": {"electrons_per_atom": 4.9, "centre_eV": -1.18, "lower_mark_eV": -2.1, "upper_mark_eV": -0.8}, "P 3p": {"electrons_per_atom": 5.0, "centre_eV": -1.53, "lower_mark_eV": -2.3, "upper_mark_eV": -1.1}}, "states_at_the_fermi_level_per_eV_per_atom": 0.18, "mean_states_per_eV_per_atom_in_ranges_from_the_fermi_level": {"−1.5 to 0 eV": 0.9, "−0.3 to 0 eV": 0.19, "0 to 0.3 eV": 0.21, "0 to 1.5 eV": 0.66}, "shares_at_the_fermi_level_percent": {"Ba 5d": 45, "P 3p": 9, "Bi 6p": 8, "the rest": 38}, "states_at_the_fermi_level_per_eV_per_atom_of_its_element": {"Ba 5d": 0.13, "Bi 6s": 0.005, "Bi 6p": 0.18, "P 3p": 0.05}}, "structure": {"cell": {"a": 16.263, "b": 9.306, "c": 11.328, "beta": 133.13}, "sites": [["Ba", "4i", 0.0037, 0, 0.3171], ["Ba", "4i", 0.4757, 0, 0.2842], ["Ba", "8j", 0.2337, 0.2296, 0.2961], ["Bi", "2a", 0, 0, 0], ["P", "4h", 0, 0.2602, 0.5], ["P", "4i", 0.2753, 0, 0.5478]], "relaxed_in": "r²SCAN+rVV10", "starting_structure": "a calculated one from the Alexandria database"}, "ground_state": {"method": "r²SCAN+rVV10", "program": "our DFT code", "energy_above_hull_meV_per_atom": 113, "magnetic_order": "ferromagnetic", "kind_of_order_is_decided_in_this_method": false}, "notes_on_the_results": {"notes": ["Within 1.5 eV of the Fermi level the density of states, per eV and atom and averaged over about 0.1 eV, is highest (3.40) at −1.35 eV. It stays above half of that from −1.48 to −1.23 eV. Within 1.5 eV of the Fermi level it is lowest (0.034) at −0.55 eV.", "The remaining notes are on the crystal's structure and ground state.", "The magnetic order is undecided, since no order with opposed spins was tried. DFT often gives a metal weak moments that the real one lacks, so this one's may not be real."]}, "run_times": {"this_property": ["Our DFT code, r²SCAN+rVV10 single point with density of states, 2 runs (13 atoms, 5×5×5 k-mesh, 9×9×9 k-mesh for the density of states, spin-polarised): 3.6 to 3.8 min each on 16 vCPUs (AMD EPYC).", "Of these, the runs added for the analysis of the shells (methods run: r²SCAN+rVV10) used 58 vCPU-minutes.", "Of these, the runs added for the analysis of the Fermi level (methods run: r²SCAN+rVV10) used 61 vCPU-minutes.", "A calculation may also rest on runs that weren't added for it."]}}